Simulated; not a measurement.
{"formula": "La2BiCuS5", "space_group": "Pnma", "property": "effective masses", "method": {"name": "r²SCAN without spin–orbit coupling or phonons, as the bare bands' conductivity masses, averaged over each edge's carriers at 300 K", "program": "The DFT code and BoltzTraP2 26.3.1", "known_error": "In our tests against HSE06 with spin–orbit coupling, r²SCAN's mean masses were 8% off for the electrons of 12 semiconductors and 13% off for the holes of nine, which were mostly too light."}, "notes": ["A carrier's mass is the harmonic mean over directions.", "The distance to the next band is the least at one k-point, among the states within 0.1 eV of the edge.", "A density-of-states mass gives the effective density of states at 300 K, and can lie under the conductivity mass where a band isn't parabolic.", "Spin–orbit coupling on its heavy atoms can change the masses markedly.", "Coordinates of k are in the reciprocal axes of the conventional cell.", "The remaining notes are on the crystal's structure and ground state.", "r²SCAN puts Cu's and Ag's filled d levels too high, so such a compound's gap is typically 0.6 to 1.1 eV too narrow, and can close."], "caution": "Some of these results are doubtful; see the notes after them.", "values": {"electron_mass_mₑ": 1.7, "electron_masses_by_direction_mₑ": {"along b": 0.82, "along c": 3.4, "along a": 3.6}, "electron_density_of_states_mass_mₑ": 2.7, "effective_density_of_conduction_states_at_300_K_per_cm3": 1.1e+20, "conduction_bottom_at": "Γ", "distance_to_the_next_conduction_band_eV": 0.0, "hole_mass_mₑ": 2.7, "hole_masses_by_direction_mₑ": {"along a": 2.2, "along b": 2.5, "along c": 3.5}, "hole_density_of_states_mass_mₑ": 1.9, "effective_density_of_valence_states_at_300_K_per_cm3": 6.4e+19, "valence_top_at": "Γ", "distance_to_the_next_valence_band_eV": 0.0}, "structure": {"cell": {"a": 12.06, "b": 3.998, "c": 17.075}, "sites": [["La", "4c", 0.0352, 0.25, 0.1733], ["La", "4c", 0.3741, 0.25, 0.0971], ["Bi", "4c", 0.2996, 0.25, 0.8629], ["Cu", "4c", 0.4099, 0.25, 0.4972], ["S", "4c", 0.0102, 0.25, 0.7017], ["S", "4c", 0.0854, 0.25, 0.9262], ["S", "4c", 0.106, 0.25, 0.4687], ["S", "4c", 0.2624, 0.25, 0.2655], ["S", "4c", 0.3087, 0.25, 0.6095]], "relaxed_in": "r²SCAN", "starting_structure": "a calculated one from the Materials Project"}, "ground_state": {"method": "r²SCAN", "program": "dft", "energy_above_hull_meV_per_atom": 0, "magnetic_order": "none"}, "notes_on_the_results": {"notes": ["With spin–orbit coupling the conduction bottom is at a point near k = (0.27, 0, 0), so the electrons' masses may differ from these."]}, "run_times": {"this_property": ["r²SCAN single point with band energies, 6 runs (36 atoms, 12 k-points): from 24 s (bands at 22 k-points) to 4.0 min (bands at 320 k-points) on 16 vCPUs (AMD EPYC), summing to 14 min.", "r²SCAN single point with band energies (36 atoms, 12 k-points, bands at 1 k-point): 35 s on 4 vCPUs (AMD EPYC).", "BoltzTraP2, band interpolation and Boltzmann transport (36 atoms, 10 bands, 523 irreducible k-points): 8 s on 4 vCPUs (AMD EPYC).", "Together these used 3.8 vCPU-hours."]}}